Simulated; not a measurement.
{"formula": "Ba2Sn0.611Zr0.389O4", "space_group": "I4/mmm", "property": "random alloy", "of": {"alloy": "Ba2Sn1-xZrxO4", "x": 0.389}, "method": {"name": "r²SCAN on a special quasirandom cell of 126 atoms, at 0 K and without the entropy of mixing; the gap is HSE06's without spin–orbit coupling, self-consistent on one k-point, plus what a dense mesh adds in the end members, and with degenerate band edges averaged", "program": "The DFT code, and icet 4.0 for the arrangement", "known_error": "In our tests on seven alloys with a gap and no moments, whose interaction parameters were between 0 and 0.25 eV, those lay 0.03 eV from measured or fitted values on average, usually above."}, "notes": ["In our tests two codes' mixing energies differed by up to 1.3 meV per atom, which here would be 0.04 eV in the interaction parameter.", "The distances are means over each shared site's 6 nearest atoms."], "structure": {"cell": {"a": 4.168, "c": 13.397}, "sites": [["Ba", "4e", 0, 0, 0.3532], [{"Sn": 0.611, "Zr": 0.389}, "2a", 0, 0, 0], ["O", "4c", 0, 0.5, 0], ["O", "4e", 0, 0, 0.156]], "relaxed_in": "r²SCAN", "starting_structure": "one between the relaxed Ba2SnO4 and Ba2ZrO4, both begun in the structure of Ba2SnO4, which is a measured one from the Crystallography Open Database"}, "values": {"band_gap_eV": null, "end_members_gaps_in_this_structure_eV": {"Ba2SnO4": 4.37, "Ba2ZrO4": 4.61}, "mixing_energy_meV_per_atom": -3.6, "interaction_parameter_eV_per_shared_site": -0.105, "formation_energy_eV_per_atom": -2.914, "density_g_per_cm3": 6.37, "volume_Å3_per_atom": 16.62, "volume_above_vegards_law_percent": -0.1, "mean_nearest_neighbour_distances_Å": {"Sn–O": 2.08, "Zr–O": 2.1}}, "ground_state": {"method": "r²SCAN", "program": "dft", "energy_above_hull_meV_per_atom": 2}, "notes_on_the_results": {"notes": ["Its gap in HSE06 has no value. Taken as they stand, this cell's levels give 4.93 eV, but that is 0.5 eV above the line between the end members' gaps, and so small a cell probably lacks the clusters that would narrow it.", "Among measured and predicted phases the hull is of Ba4ZrSnO8 (Cmmm) and Ba2SnO4 (I4/mmm), and lies 6 meV per atom below the end members in this structure, from which the mixing energy is taken.", "The structure is the supercell's average, in Ba2SnO4's symmetry, and the atoms lie up to 0.03 Å from its sites. A learned potential took the relaxation's first steps, and DFT finished it.", "The formation energy is relative to bcc Ba, grey Sn, ω-Zr (lower in r²SCAN than its usual form) and O₂ molecules."]}, "run_times": {"this_property": ["r²SCAN single point, 7 runs (7 atoms): from 2 s (75 k-points) to 14 s (144 k-points) on 4 vCPUs, summing to 59 s.", "r²SCAN relaxation, 2 runs (7 atoms, 72 k-points): 8 s (4 steps) and 9 s (5 steps) on 4 vCPUs.", "r²SCAN relaxation (126 atoms, 2×2×2 k-mesh, 5 steps): 1.8 min on 16 vCPUs (AMD EPYC).", "r²SCAN single point with band energies, 8 runs (7 atoms): from 4 s (72 k-points, bands at 10 k-points) to 11 s (72 k-points, bands at 54 k-points) on 4 vCPUs, summing to 54 s.", "r²SCAN single point with band energies (126 atoms, 1 k-point, bands at 8 k-points): 76 s on 16 vCPUs (AMD EPYC).", "r²SCAN+SOC single point with band energies, 3 runs (7 atoms): from 7 s (75 k-points, bands at 9 k-points) to 11 s (18 k-points, bands at 4 k-points) on 4 vCPUs, summing to 29 s.", "The learned potential PET-MAD, first guess at the structure, which DFT may not use (7 atoms): 10 s on 4 vCPUs (Intel Xeon).", "The learned potential PET-MAD, relaxations of the shaken end members, with the choice of their supercell (126 atoms): 41 s on 4 vCPUs (Intel Xeon).", "HSE06 single point with band energies, 4 runs (7 atoms, bands at 4 k-points): from 11 s (75 k-points) to 20 s (18 k-points) on 16 vCPUs (AMD EPYC), summing to 58 s.", "icet and the learned potential PET-MAD, search for a special quasirandom structure, and its relaxation to start DFT from (126 atoms): 39 s on 4 vCPUs (Intel Xeon).", "HSE06 single point with unfolded bands (126 atoms, 1 k-point, bands at 4 k-points): 34 min on 32 vCPUs (AMD EPYC).", "Together these used 19 vCPU-hours.", "Of these, the runs added for a random alloy's supercell (methods run: r²SCAN, a learned potential, HSE06, r²SCAN+SOC) used 19 vCPU-hours.", "A calculation may also rest on runs that weren't added for it.", "Its runs, timed or not, include those on its pure end members."]}}